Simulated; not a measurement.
{"property": "XPS core-level shifts at a defect", "host": "silicon", "formula": "Si", "space_group": "Fd-3m", "defect": "B on a site of Si next to N on a site of Si", "symbol": "B_Si–N_Si(0)", "charge": 0, "series": ["Core-level shifts of N in silicon", "Core-level shifts of the host's atoms around a guest on a site of Si next to N on a site of Si in silicon"], "method": "Every value is calculated by DFT, and not measured, in the plane-wave PAW program VASP 6.6.1. The cell has 216 sites, on a lattice from r²SCAN in our DFT code, with one mean-value k-point, a cutoff of 410 eV and the PAW files B_GW, N and Si_GW. The start is the lowest state of this charge in an earlier search of many sites, shapes and spins, in r²SCAN and HSE06. Its relaxation is in the meta-GGA r²SCAN, as a closed shell. That state's bonds, charges and core levels are used to choose at most three atoms, within 5.5 Å of the defect. On that structure, r²SCAN, the screened hybrid HSE06 and the GGA PBEsol give each one's binding energy as the difference of two total energies (ΔSCF), without and with a whole core hole. Its electron leaves the cell, the valence electrons relax, and the atoms and the other core electrons are held. The hole has no spin, and there is no spin–orbit coupling. Such an energy holds a constant of the PAW file, so only its shift is given, from a reference in the same supercell. Our own code aligns each cell with the perfect one by its far atoms' core levels, and takes out the potential of a charged defect's images, as Kumagai and Oba's point charges (Phys. Rev. B 89, 195205) in the crystal's calculated static permittivity. The warm-ups start from neutral atoms' density, which in a charged cell draws a harmless warning from VASP's mixer (BRMIX).", "definitions": "A positive shift is to a higher binding energy. It's that between two peaks of one sample, with one Fermi level, in the limit of few defects. A defect that moves the Fermi level also moves all the peaks together, which isn't counted. A charged defect's own potential is counted, with no screening by free carriers or by a nearby defect of the other sign. The initial-state part is from the Kohn–Sham core level in the ground state, and the screening part is the rest, which is negative where the electrons screen the hole better than at the reference. The final state is the one that an SCF with a closed shell reached, and there are no satellites, widths or intensities. Few atoms lie beside a dilute defect, so a shift doesn't show that its peak could be seen. A small v is a vacancy.", "lab_check": "This method missed its lab check, whose mark was a mean miss of 25%. On 36 shifts of a host's atom with one or two known bonds changed, r²SCAN's mean miss was 0.63 eV, or 56% of the measured shifts' mean size (59% in HSE06 and 52% in PBEsol). Of the 34 that were measured at 0.3 eV or more, it gave 33 the right sign and 1 almost no shift, but it gave the smaller shift of Si–H in silicon the wrong sign. All are lines of O, C, Si, Ge or As, so no metal's line was checked, and none was measured at a lone defect in a bulk crystal. They are of the same bond at a surface, at an interface or in a film, where its strain, screening and charge differ. Our shift was too large in 13 of the 14 where our defect was charged (mostly O–H), and too small in 15 of the 22 where it was neutral. On 6 shifts between two forms of a guest, mostly in heavily doped or implanted samples, r²SCAN's mean miss was 2.55 eV (89%), with every sign right. Most of that miss is from two shifts in SiO₂ between forms of opposite charge, which it made about 2.5 times too large.", "known_error": "In our tests in r²SCAN, a cell about twice as large moved 35 shifts at 16 charged defects by a mean 0.02 eV (1.5% of their mean size) and at most 0.08, and 12 shifts at 6 neutral ones by a mean 0.04 eV (6%) and at most 0.15, at a deep defect in silicon. A cutoff of 600 eV with harder PAW files for the light elements moved 20 shifts by a mean 0.01 eV (0.7%). Like atoms' core levels in the perfect cells differ by up to 0.04 eV, and mostly by under 0.01, so a shift of under 0.1 eV means little. Searching 61 defects again, with three times the random moves, found a lower state at 7 of their 183 stable charges (4%).", "notes": ["With one k-point, atoms that should be alike beside a deep defect in silicon can differ in their places and shifts, and the most shifted of them is the one given. ", "In our test on one pair of gas molecules, the frozen core of this PAW file for B made the B 1s shift 7% larger than all-electron ΔSCF's in PySCF.", "In our tests on a few gas molecules, the frozen core of this PAW file for Si made Si 2p shifts about 10% larger than all-electron ΔSCF's in PySCF with bonds to F or Cl, and about 20% with bonds to O."], "lines": [{"line": "B 1s", "atom": "B1", "which": "the defect's own B", "neighbours_in_r²SCAN": "3 Si at 2.03 Å", "against": "the line of B_Si(-1) in the same crystal", "no_value": {"r²SCAN": "With the core hole, the far atoms feel about half of the usual charge or less, by a rough test of ours. So unless a filled defect level is only polarised, the valence band may have given the defect much of an electron, leaving a hole spread over the cell, whose energy this cell can't give."}}, {"line": "N 1s", "atom": "N2", "which": "the defect's own N", "neighbours_in_r²SCAN": "3 Si at 1.84 Å", "against": "the line of N_Si(-1) in the same crystal", "shift_eV": {"r²SCAN": 0.68, "HSE06": 0.69, "PBEsol": 0.58}, "agreement_between_methods": "The three methods agree on the sign. They span 0.11 eV, or 17% of their mean size.", "parts_in_r²SCAN_eV": {"initial_state": 0.57, "screening": 0.11}, "alignment_and_images_included_in_r²SCAN_eV": 0.18, "reference_sites_in_r²SCAN": [{"neighbours": "3 Si at 1.83 Å"}]}, {"line": "Si 2p", "atom": "Si3", "which": "the Si whose bonds the defect changes most, or one of several such, which is on or near a site of its own, 1.8 Å from the nearest part of the defect", "neighbours_in_r²SCAN": "1 N at 1.84 Å and 3 Si at 2.37 to 2.43 Å", "against": "the line of Si in the perfect crystal", "shift_eV": {"r²SCAN": 0.96, "HSE06": 0.98, "PBEsol": 0.86}, "agreement_between_methods": "The three methods agree on the sign. They span 0.12 eV, or 13% of their mean size.", "parts_in_r²SCAN_eV": {"initial_state": 0.88, "screening": 0.08}, "alignment_and_images_included_in_r²SCAN_eV": -0.06, "reference_sites_in_r²SCAN": [{"neighbours": "4 Si at 2.36 Å"}]}], "structure_in_r²SCAN": {"shape": "One B lies 0.60 Å from a 4-fold site of Si, with 3 Si at 2.03 Å. One N lies 0.54 Å from a 4-fold site of Si, with 3 Si at 1.84 Å. Those two atoms are 3.50 Å apart.", "largest_force_eV_per_Å": 0.03, "triplet_above_the_closed_shell_at_this_structure_and_k_point_eV": 0.72, "nearest_and_most_shifted_atoms": {"columns": "atom, x, y and z (Å from the defect's middle), and initial-state shift (eV; B 1s, N 1s and Si 2p) from its own site in the perfect crystal, or for one of the defect's own atoms from its reference", "rows": ["B1 -1.009 1.009 1.009 +1.34", "N2 1.009 -1.009 -1.009 +0.57", "Si3 1.913 -1.912 0.317 +0.88", "Si4 -0.317 -1.912 -1.913 +0.88", "Si5 1.914 0.319 -1.913 +0.86", "Si6 0.522 1.954 1.955 -0.05", "Si7 -1.954 1.954 -0.522 -0.05", "Si8 -1.954 -0.522 1.954 -0.06", "Si9 -3.396 3.398 0.704 +0.01", "Si10 -0.703 3.398 3.397 +0.01", "Si11 -3.397 0.704 3.398 +0.02", "Si12 3.412 -0.740 -3.411 -0.11", "Si13 0.740 -3.413 -3.412 -0.10", "Si14 3.413 -3.413 -0.738 -0.10", "Si15 0.683 1.889 -3.295 +0.11", "Si16 -1.890 -0.683 -3.294 +0.12", "Si17 3.295 1.889 -0.682 +0.11", "Si18 3.295 -0.683 1.890 +0.12", "Si19 0.685 -3.295 1.891 +0.11"]}, "references": {"B_Si(-1)": "One B lies on a 4-fold site of Si, with 4 Si at 2.08 to 2.09 Å.", "N_Si(-1)": "One N lies 0.76 Å from a 4-fold site of Si, with 3 Si at 1.83 Å."}, "primitive_cell_Å": ["0.0000 2.7221 -2.7221", "-2.7221 -2.7221 0.0000", "0.0000 2.7221 2.7221"], "supercell_matrix": [[-3, -6, -3], [-3, 0, 3], [-3, 0, -3]], "nearest_image_Å": 16.3}, "run_times": ["r²SCAN relaxation in VASP, with core levels and a triplet's single point, 3 runs (216 atoms): 968 to 1,703 s each on 16 vCPUs (AMD EPYC, Intel Xeon).", "r²SCAN relaxation of the perfect cell in VASP, with core levels and Bader charges (216 atoms): 645 s on 16 vCPUs (AMD EPYC).", "r²SCAN single point in VASP, and its Bader charges in critic2 (216 atoms): 600 s on 16 vCPUs (AMD EPYC).", "r²SCAN single points without a core hole and with each, in VASP, from a semilocal warm-up, 4 runs (216 atoms): 972 to 2,750 s each on 16 vCPUs (AMD EPYC).", "HSE06 single point without a core hole, in VASP, from a semilocal warm-up, 3 runs (216 atoms): 1,399 to 2,331 s each on 16 vCPUs (AMD EPYC).", "HSE06 single point with a core hole, in VASP, from a semilocal warm-up, 4 runs (216 atoms): 1,426 to 2,050 s each on 16 vCPUs (AMD EPYC, Intel Xeon).", "PBEsol single points without a core hole and with each, in VASP, from a semilocal warm-up, 3 runs (216 atoms): 415 to 955 s each on 16 vCPUs (AMD EPYC).", "PBEsol single point without a core hole, in VASP, from a semilocal warm-up (216 atoms): 205 s on 16 vCPUs (AMD EPYC)."]}